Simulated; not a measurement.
{"formula": "La3YIr8", "space_group": "R3m", "property": "orbital make-up of the electronic states", "method": {"name": "r²SCAN, with Löwdin's projections of the states", "program": "our DFT code", "known_error": "In our tests on 61 crystals, our DFT code and VASP agreed within 0.05 eV on a centre and 1 point on a share nine times in ten, but another choice of orbitals often changes a share by 10 to 60% of itself, and typically moves a centre by 0.1 eV, or by 0.3 for an early metal's d and 0.7 for a metal's p."}, "notes": ["Our DFT code projects the states on free atoms' orbitals, made orthogonal by Löwdin's method, and our own script averages over energy, so counts and shares are approximate.", "A shell's centre is the mean energy of the middle 80% of its filled states, over all its element's atoms, and its marks are the means around their 10% and 90% points. Its count includes its share of the bonds, so a formally empty shell has one too.", "Energies are from the Fermi level, and states are counted down to −12 eV, or −17 for La 5d and Y 4d. A shell may have gaps between its marks, so its centre is a mean and needn't be a level. Weight in a distant band can pull a mark far out, and the centre too.", "Densities of states are of both spins, and are converged to about 5%, except beside narrow peaks and in dips. Those at the Fermi level are averaged over about 0.1 eV, so beside a steep edge they take in its tail.", "The rest of the states lies in shells that aren't named, such as most elements' outer s, or in no orbital, as between the atoms. Most metals' empty p shells aren't projected on, so their neighbours' counts and shares take in part of that weight.", "The d shells of La and Y are wide enough to take in part of the neighbours' states, so their weight in the filled states and at the Fermi level can be too high.", "The f shell of La is empty in the free atom, so its count is mixed in from other states, and its weight in the filled states and at the Fermi level depends much on the projection.", "These states are calculated without spin–orbit coupling, which would split Ir 5d."], "caution": "The crystal's structure or ground state is in some doubt; see the notes after the results.", "structure": {"cell": {"a": 5.419, "c": 26.556}, "sites": [["La", "3a", 0, 0, 0], ["La", "3a", 0, 0, 0.125], ["La", "3a", 0, 0, 0.4999], ["Y", "3a", 0, 0, 0.625], ["Ir", "3a", 0, 0, 0.3122], ["Ir", "3a", 0, 0, 0.8124], ["Ir", "9b", 0.1663, 0.8337, 0.8971], ["Ir", "9b", 0.1673, 0.8327, 0.3945]], "relaxed_in": "r²SCAN", "starting_structure": "a calculated one from the Alexandria database"}, "values": {"filled_shells": {"La 5d": {"electrons_per_atom": 2.3, "centre_eV": -3.09, "lower_mark_eV": -5.6, "upper_mark_eV": -0.9}, "La 4f": {"electrons_per_atom": 0.3, "centre_eV": -2.04, "lower_mark_eV": -4.4, "upper_mark_eV": -0.5}, "Y 4d": {"electrons_per_atom": 2.0, "centre_eV": -3.01, "lower_mark_eV": -6.3, "upper_mark_eV": -0.8}, "Ir 5d": {"electrons_per_atom": 7.9, "centre_eV": -2.78, "lower_mark_eV": -5.0, "upper_mark_eV": -0.7}}, "states_at_the_fermi_level_per_eV_per_atom": 0.35, "mean_states_per_eV_per_atom_in_ranges_from_the_fermi_level": {"−1.5 to 0 eV": 1.13, "−0.3 to 0 eV": 0.96, "0 to 0.3 eV": 0.44, "0 to 1.5 eV": 0.59}, "shares_at_the_fermi_level_percent": {"Ir 5d": 70, "La 5d": 16, "Y 4d": 4, "La 4f": 2, "the rest": 8}, "states_at_the_fermi_level_per_eV_per_atom_of_its_element": {"La 5d": 0.22, "La 4f": 0.025, "Y 4d": 0.15, "Ir 5d": 0.36}}, "ground_state": {"method": "r²SCAN", "program": "our DFT code", "energy_above_hull_meV_per_atom": 15, "magnetic_order": "none"}, "notes_on_the_results": {"notes": ["Within 1.5 eV of the Fermi level the density of states, per eV and atom and averaged over about 0.1 eV, is highest (2.04) at −1.05 eV. It stays above half of that from −1.33 to −0.73 eV. Within 1.5 eV of the Fermi level it is lowest (0.35) at the Fermi level.", "The remaining notes are on the crystal's structure and ground state.", "Spin–orbit coupling takes the ground state's density of states at the Fermi level from 0.35 to 0.59 per eV per atom. So large a change may come from a sharp peak, and is then unreliable."]}, "run_times": {"this_property": ["Our DFT code, r²SCAN single point with density of states (12 atoms, 8×8×8 k-mesh, 14×14×14 k-mesh for the density of states): 88 s on 16 vCPUs (AMD EPYC)."]}}